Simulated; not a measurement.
{"fragment": "Ir(CH3C(O)CC(CH3)O)", "formula": "IrC5H6O2", "face": "Ir(111)", "about": "Part of a network of reactions for the thermal atomic layer deposition of Ir on itself. The slab was cut from the crystal at rev-vdW-DF2's lattice (a = 3.859 Å), and is 11.1 Å thick, with its lowest 67% of atoms held. In rev-vdW-DF2's tests of this slab with Cl, CO and an adatom, a finer k-mesh than the energies' moved an energy of adsorption by up to 0.02 eV (1.0%), a wider cell (where the site was the same) by 0.05 eV (2.3%), and more held layers by 0.06 eV (2.9%), where the percentages are of those energies' mean size.", "method": "Plane-wave PAW DFT. rev-vdW-DF2 made the structures and vibrations, from starts that learned potentials proposed, and r²SCAN+rVV10, optB88-vdW and RPBE are single points on those structures. optB88-vdW is close kin to rev-vdW-DF2, so their agreement shows little, and RPBE has no dispersion, so it binds large fragments too weakly. A star marks what is adsorbed. Each fragment is alone in its cell on a clean face, where a film that grows is crowded and rough. Energies are electronic, with no zero-point energy unless they say so. The slab is Ir96, with its lowest 64 atoms held, in a cell of 1.03 nm² by 30 Å, with a dipole correction. Its k-mesh is 2×2 shifted for structures and 3×3 shifted for energies, which are extrapolated from a Gaussian smearing of 0.2 eV. Each energy had a search for lower electronic states. rev-vdW-DF2's also tested for a magnet, and the other methods have spin only where it found one. Free molecules and solids were relaxed in rev-vdW-DF2 too, in cells and meshes of their own, and each method has one cutoff for them and the slab. Atoms count as bonded within 1.22 times the sum of their covalent radii plus 0.1 Å, and hollows of different stacking aren't told apart. Wavenumbers are with the slab held still, so by the reduced mass the stretch of a bond to one of its atoms is too low, by up to about half where that atom is much the lighter.", "search": "The learned potential PET-MAD relaxed 64 starts, which were made by docking it at random sites. It then tried 32 changes to the lowest. Another learned potential relaxed 96 more starts. DFT relaxed 6 of the proposed structures. Its state came from none of those searches' starts, but from a second search or a saddle's descent.", "known_errors": ["Against 9 binding energies of H, O and small molecules on Ru, Rh and Ir, derived from measurements, the mean absolute error was 0.33 eV (29% of the mean size) in rev-vdW-DF2, 0.49 (43%) in r²SCAN+rVV10, 0.33 (29%) in optB88-vdW and 0.29 (25%) in RPBE. In rev-vdW-DF2, all of them were too strong. RPBE's error is mostly that of NH₃ and two alkanes, which it binds too weakly or not at all. In rev-vdW-DF2, 7 differences between them of over 0.2 eV (0.61 on average) were 25% off, and 100% had the right sign. So rev-vdW-DF2 missed our pass mark (0.2 eV and 25%, with differences under 50% off and 85% right in sign). Trends between faces are barely tested. No measured case had a halogen, a precursor or a large ligand, or was on Mo or a compound.", "In all 26 whole reactions that were checked against tabulated enthalpies (of metal halides, carbonyls and RuO₄), all four methods put the way from the gaseous precursor to the film too far uphill, by a mean 1.6 to 1.9 eV a molecule (47% to 57% of the mean size). Their spread doesn't show this error, and how it's shared among the steps is unknown.", "A random 75 early fragments were searched again, about three times as hard and from another seed. In rev-vdW-DF2 that found a state over 0.1 eV lower (3% of a mean formation energy) in 6 of them, by at most 0.8 eV. The larger ones among them had had about 50 to 65 starts on PET-MAD, where later ones have 112."], "first_starts_that_became_something_else_on_PET-MAD": {"Ir* + CH3C(O)CC(CH3)O*": 3}, "formation_energy_eV": {"reaction": "Ir(solid) + 5 CH4(g) + 2 H2O(g) → Ir(CH3C(O)CC(CH3)O)* + 9 H2(g)", "rev-vdW-DF2": 5.81, "r²SCAN+rVV10": 6.27, "optB88-vdW": 5.67, "RPBE": 8.08, "range": "2.41 eV, 37% of their mean size (0.60 eV without RPBE)", "signs": "agree"}, "in_rev-vdW-DF2": {"bonded": "Ir to 3 Ir; C to 1 Ir; C to 2 Ir; O to 1 Ir", "bonds_to_the_slab_Å": {"Ir1–Ir(s)": [2.4, 2.46, 2.69], "C6–Ir(s)": [2.17], "C8–Ir(s)": [2.11, 2.18], "O14–Ir(s)": [2.08]}, "own_bonds_Å": {"C2–C6": 1.52, "Ir1–O7": 1.9, "C6–O7": 1.42, "C6–C8": 1.51, "C8–C9": 1.45, "C9–C10": 1.5, "C9–O14": 1.27}, "bader_charge_e": -0.47, "bader_charges_e": {"Ir1": 0.32, "C2": 0.02, "C6": 0.39, "O7": -0.9, "C8": -0.24, "C9": 0.78, "C10": 0.01, "O14": -1.04}, "work_function_eV": {"clean": 5.75, "with_it": 4.68}, "d_band_centre_of_the_bonded_atoms_when_clean_eV": -2.13, "largest_move_of_a_slab_atom_Å": 0.23, "wavenumbers_cm-1": "56 80 106 111 135 161 169 195 215 243 249 292 300 372 409 480 564 599 621 670 790 836 961 975 993 1007 1045 1148 1269 1337 1339 1384 1407 1415 1423 1444 2917 2948 2980 3012 3016 3059", "poses_and_their_eV_above_it_on_the_structures_mesh": [["Ir to 3 Ir; C to 1 Ir; C to 2 Ir; O to 1 Ir", 0.0], ["Ir to 3 Ir; C to 1 Ir; C to 2 Ir; O to 1 Ir", 0.16], ["Ir to 3 Ir; C to 1 Ir; O to 1 Ir", 0.21], ["Ir to 3 Ir; C to 1 Ir; O to 1 Ir", 0.42], ["Ir to 3 Ir; C to 2 Ir; C to 1 Ir", 0.66]], "structure_Å": "Ir1 0.00 0.00 1.91; C2 -3.35 1.39 2.98; H3 -3.47 0.30 3.02; H4 -3.27 1.76 4.02; H5 -4.24 1.83 2.52; C6 -2.08 1.75 2.23; O7 -0.99 1.22 2.97; C8 -1.91 3.16 1.72; C9 -1.78 4.31 2.59; C10 -1.62 4.17 4.08; H11 -2.60 3.95 4.52; H12 -0.95 3.33 4.31; H13 -1.25 5.10 4.50; O14 -1.79 5.51 2.14; Ir(s) -0.55 -1.51 0.05; Ir(s) -1.88 0.94 0.23; Ir(s) 0.97 1.08 0.00; Ir(s) -3.21 3.36 0.07; Ir(s) -0.50 3.36 0.08; Ir(s) -1.84 5.74 0.07"}, "run_times": ["a search for a fragment's poses with the learned potential PET-MAD (110 atoms): 334 s on 16 vCPUs (AMD EPYC).", "relaxations with a learned potential, and not DFT (110 atoms): 17 s on one shared H100.", "rev-vdW-DF2 relaxation of a slab, 7 runs (96 to 110 atoms): 58 to 513 s each on 16 vCPUs (AMD EPYC).", "rev-vdW-DF2 single point on a slab, with a search for lower electronic states, 3 runs (96 to 110 atoms): 37 to 562 s each on 16 vCPUs (AMD EPYC).", "r²SCAN+rVV10 single point on a slab, with a search for lower electronic states, 2 runs (96 to 110 atoms): 213 to 276 s each on 16 vCPUs (AMD EPYC).", "optB88-vdW single point on a slab, with a search for lower electronic states, 2 runs (96 to 110 atoms): 70 to 76 s each on 16 vCPUs (AMD EPYC).", "RPBE single point on a slab, with a search for lower electronic states, 2 runs (96 to 110 atoms): 52 to 61 s each on 16 vCPUs (AMD EPYC).", "rev-vdW-DF2 force constants of an adsorbate by finite differences in the DFT code, 3 runs (110 atoms): 591 to 774 s each on 16 vCPUs (AMD EPYC)."]}